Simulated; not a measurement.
{"fragment": "O2", "formula": "O2", "covered_by": "CH2CHCH2*, 3 in the cell, or 2.9 a nm²", "face": "Ru(0001)", "about": "Part of a network of reactions for the thermal atomic layer deposition of Ru on itself. The slab was cut from the crystal at rev-vdW-DF2's lattice (a = 2.711, c = 4.276 Å), and is 6.4 Å thick, with its lowest 50% of atoms held. In rev-vdW-DF2's tests of this slab with Cl, CO and an adatom, a finer k-mesh than the energies' moved an energy of adsorption by up to 0.01 eV (0.5%), a wider cell (where the site was the same) by 0.01 eV (0.6%), and more held layers by 0.07 eV (3.3%), where the percentages are of those energies' mean size.", "method": "Plane-wave PAW DFT in our DFT code. rev-vdW-DF2 made the structures and vibrations, from starts that learned potentials proposed, and r²SCAN+rVV10, optB88-vdW and RPBE are single points on those structures. optB88-vdW is close kin to rev-vdW-DF2, so their agreement shows little. RPBE has no dispersion, so it binds large fragments too weakly, to the slab and to each other. A star marks what is adsorbed. Energies are electronic, with no zero-point energy unless they say so. PET-MAD ran with D3 dispersion. The slab is Ru64, with its lowest 32 atoms held, in a cell of 1.02 nm² by 22.5 Å, with a dipole correction. Its k-mesh is 2×2 shifted for structures and 3×3 shifted for energies, which are extrapolated from a Gaussian smearing of 0.2 eV. Each energy had a search for lower electronic states. rev-vdW-DF2's also tested for a magnet, and the other methods have spin only where it found one. In a bond or a structure the slab's atoms are marked (s) and the layer's (l), and z is from the slab's highest atom under the layer alone. Atoms count as bonded within 1.22 times the sum of their covalent radii plus 0.1 Å, and hollows of different stacking aren't told apart. Wavenumbers are with the slab held still, so by the reduced mass the stretch of a bond to one of its atoms is too low, by up to about half where that atom is much the lighter. The layer is held still too, so the stretch of a heavy atom's bond to one of its light atoms can be several times too low. The layer's copies are spectators, and whatever the equation names is added to them. Every structure has that same count, which stay whole on the slab but are arranged anew, and its energy is taken against the layer alone, as its own search arranged it, which needn't be the lowest way. What is added can squeeze the spectators into the rest of a small cell, which can cost more than on a wide face at this coverage. Only a metal atom that is added, bare or in a complex, may bond to spectators, and not if one of its ligands is their like. Any other bond to one counts as another species, and so as another step. Whether such a layer would form, or last at a process's temperature, isn't tested here.", "the_layer_alone_in_rev-vdW-DF2": {"copies_by_their_bonds": {"C to 1 Ru (×3)": 2, "C to 1 Ru; C to 2 Ru (×2)": 1}}, "known_errors": ["Against 9 binding energies of H, O and small molecules on Ru, Rh and Ir, derived from measurements, the mean absolute error was 0.33 eV (29% of the mean size) in rev-vdW-DF2, 0.49 (43%) in r²SCAN+rVV10, 0.33 (29%) in optB88-vdW and 0.29 (25%) in RPBE. In rev-vdW-DF2, all of them were too strong. RPBE's error is mostly that of NH₃ and two alkanes, which it binds too weakly or not at all. In rev-vdW-DF2, 7 differences between them of over 0.2 eV (0.61 on average) were 25% off, and 100% had the right sign. So rev-vdW-DF2 missed our pass mark (0.2 eV and 25%, with differences under 50% off and 85% right in sign). Trends between faces are barely tested. No measured case had a halogen, a precursor or a large ligand, or was on Mo or a compound.", "That check is of clean faces. Among spectators only two values were checked, water's binding among O on Ru and CO's barrier to burning among O on Rh (with 0.44 of a layer, against the measured 0.5), and the mean absolute error was 0.18 eV (20% of the mean size) in rev-vdW-DF2, 0.33 (37%) in r²SCAN+rVV10, 0.18 (21%) in optB88-vdW and 0.27 (30%) in RPBE. These are too few for a pass.", "A lower arrangement may exist. A fragment that is no step's reactant has seldom had such a start.", "Of 161 random states and tops on covered faces, a search twice as long from another seed found one lower by over 0.1 eV for 29 (18%), by 1.12 eV at most, and only a higher one for 25. It found one for 1 of the 2 that had none.", "In 14 random cases with no spin in the narrower cells, VASP's r²SCAN+rVV10 gave the saddles' heights over their two ends within 0.008 eV of this program's on average (1.0% of their mean size), and 0.04 eV at worst."], "search": "The learned potential PET-MAD relaxed 56 starts, and then 32 changes to the lowest. The starts brought the free molecule down onto the layer or into a hole in it, or took its poses from the clean face, so a lower form may lie behind a barrier. One more had DFT's state on the clean face, held while the spectators settled. Some were set aside, as it broke up (2 starts). Another learned potential relaxed the lowest again. DFT relaxed 6 of the proposed structures.", "reaction": "O2(g) → O2*", "its_energy_eV": {"covered": {"rev-vdW-DF2": -2.38, "r²SCAN+rVV10": -2.35, "optB88-vdW": -2.45, "RPBE": -1.48, "range": "0.97 eV, 45% of their mean size (0.10 eV without RPBE)", "signs": "agree"}}, "in_rev-vdW-DF2": {"bonded": "O to 1 Ru (×2)", "bonds_to_the_slab_Å": {"O1–Ru(s)": [1.99], "O2–Ru(s)": [1.98]}, "own_bonds_Å": {"O1–O2": 1.45}, "bader_charge_e": -0.92, "bader_charges_e": {"O1": -0.46, "O2": -0.46}, "work_function_eV": {"the_layer_alone": 3.92, "with_it": 4.27}, "wavenumbers_cm-1": "124 202 226 412 495 636", "to_the_nearest_spectators_Å": ["O1–H(l) 2.40", "O2–H(l) 2.46", "O1–H(l) 2.59"], "structure_Å": "O1 0.00 0.00 1.89; O2 -0.78 1.22 1.89; Ru(s) 0.37 -0.46 -0.01; Ru(s) -0.97 1.81 0.01; H(l) 1.60 -1.67 2.51; H(l) -0.53 3.57 2.54; H(l) -2.45 -0.86 2.04"}, "notes": ["So that value says nothing of the layer's effect, and isn't given."], "doubts": ["Some of these results are doubtful; see the notes after them."], "notes_on_the_results": {"doubts": ["In rev-vdW-DF2 4 of 6 starts of O2* didn't stay as they were. The lowest of those became 2 O*, 3.53 eV below the given state, which may be short-lived."]}, "run_times": ["a search for a fragment's layers with the learned potential PET-MAD (136 atoms): 3,846 s on 16 vCPUs (AMD EPYC).", "anneals by molecular dynamics, and relaxations with a learned potential, and not DFT (88 atoms): 125 s on one shared H100.", "relaxations with a learned potential, and not DFT, 2 runs (88 to 90 atoms): 2 s each on one shared H100.", "rev-vdW-DF2 relaxation of a slab in our DFT code, 10 runs (88 to 90 atoms): 64 to 562 s each on 16 vCPUs (AMD EPYC, Intel Xeon).", "rev-vdW-DF2 single point on a slab in our DFT code, with a search for lower electronic states, 4 runs (88 to 90 atoms): 33 to 490 s each on 16 vCPUs (AMD EPYC, Intel Xeon).", "a search for a fragment's poses with the learned potential PET-MAD (66 atoms): 117 s on 16 vCPUs (AMD EPYC).", "a search for a fragment's poses among spectators with the learned potential PET-MAD (90 atoms): 328 s on 16 vCPUs (Intel Xeon).", "a search for spectators' places around a held fragment with the learned potential PET-MAD (90 atoms): 163 s on 16 vCPUs (Intel Xeon).", "r²SCAN+rVV10 single point on a slab in our DFT code, with a search for lower electronic states, 2 runs (88 to 90 atoms): 179 to 218 s each on 16 vCPUs (Intel Xeon).", "optB88-vdW single point on a slab in our DFT code, with a search for lower electronic states, 2 runs (88 to 90 atoms): 77 to 106 s each on 16 vCPUs (Intel Xeon).", "RPBE single point on a slab in our DFT code, with a search for lower electronic states, 2 runs (88 to 90 atoms): 53 to 78 s each on 16 vCPUs (Intel Xeon).", "rev-vdW-DF2 force constants of an adsorbate by finite differences in our DFT code (90 atoms): 141 s on 16 vCPUs (AMD EPYC)."]}